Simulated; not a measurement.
{"material": "amorphous Ge₂₅Se₄₈Te₂₇", "nominal_atomic_percent": {"Ge": 25.0, "Se": 48.0, "Te": 27.0}, "how_its_cells_were_made": "A learned potential (a NEP) cooled 6 melts of about 100 atoms (starting temperature 1200 K) at 0.7 K/ps, under 0.3 GPa, and another, PET-MAD, annealed them. VASP, in r²SCAN+rVV10 without spin, then relaxed each glass's atoms and volume at 0 K. The melts were cooled under a load, which was chosen to bring six trial glasses near their measured densities. So fast a quench leaves more disorder than a real glass has, and the composition may really crystallise or unmix.", "cell": "Number 1 of 6. One cell's values scatter about the glass's.", "atoms_in_the_cell": {"Ge": 25, "Se": 48, "Te": 27}, "structure": {"method": "A learned potential's quench, last relaxed in r²SCAN+rVV10 by our DFT code.", "cubic_cell_side_angstrom": 14.864, "positions_angstrom": {"Ge": [[8.5, 9.32, 14.57], [0.68, 9.34, 12.86], [6.89, 10.54, 11.5], [14.48, 5.01, 1.94], [5.55, 7.15, 11.3], [3.64, 4.98, 8.62], [10.46, 1.94, 6.12], [2.59, 7.02, 2.74], [4.89, 13.29, 10.09], [12.65, 13.49, 9.79], [8.75, 6.3, 12.75], [7.04, 2.06, 4.62], [0.35, 12.39, 4.73], [12.9, 1.03, 12.33], [2.78, 10.39, 2.38], [8.91, 11.61, 1.57], [4.62, 1.6, 7.5], [1.81, 12.59, 12.14], [12.52, 3.87, 14.61], [5.18, 3.67, 11.48], [14.31, 12.64, 12.86], [12.74, 10.99, 6.97], [9.69, 14.25, 3.8], [1.85, 0.78, 3.75], [5.24, 8.18, 3.75]], "Se": [[10.33, 3.19, 14.83], [8.24, 2.83, 6.53], [2.04, 2.66, 5.19], [7.83, 7.18, 10.75], [4.55, 7.62, 1.52], [10.54, 0.61, 12.05], [6.24, 12.79, 11.99], [13.69, 13.07, 7.75], [13.22, 6.1, 0.27], [1.9, 10.49, 11.15], [5.22, 3.9, 7.18], [5.59, 0.33, 5.6], [10.38, 14.44, 6.06], [13.78, 2.78, 1.51], [7.16, 10.46, 9.13], [6.89, 10.71, 0.75], [4.36, 7.16, 9.22], [10.73, 8.34, 9.11], [2.0, 4.92, 1.87], [13.21, 11.11, 4.61], [5.31, 1.7, 12.8], [8.47, 12.2, 3.83], [1.04, 8.8, 2.72], [8.26, 1.09, 2.87], [4.5, 10.44, 4.04], [3.11, 3.42, 10.33], [10.45, 11.19, 7.48], [1.78, 11.79, 6.55], [1.58, 12.46, 2.63], [14.03, 7.91, 11.72], [14.44, 10.8, 14.38], [14.6, 14.71, 4.46], [4.86, 5.56, 12.9], [9.06, 10.29, 12.46], [10.35, 9.75, 1.16], [3.58, 10.55, 0.13], [3.63, 6.78, 4.88], [2.71, 14.17, 10.6], [13.55, 3.3, 12.52], [13.73, 14.57, 14.16], [5.11, 9.22, 12.35], [7.16, 3.8, 10.25], [7.73, 7.09, 14.74], [10.99, 6.95, 12.74], [1.99, 7.69, 13.88], [12.59, 11.8, 11.43], [14.25, 5.94, 4.15], [14.12, 0.38, 10.43]], "Te": [[10.26, 14.57, 9.67], [1.37, 9.29, 6.71], [6.82, 2.81, 14.5], [9.17, 9.66, 5.68], [5.63, 3.8, 3.3], [10.42, 5.33, 5.33], [7.62, 7.38, 4.22], [2.19, 1.59, 1.26], [11.55, 2.96, 4.06], [12.1, 7.24, 4.14], [2.05, 1.26, 7.31], [11.62, 14.16, 2.07], [3.69, 13.82, 4.1], [12.54, 5.01, 7.52], [11.47, 2.53, 8.45], [13.88, 9.0, 8.17], [11.35, 6.12, 10.26], [8.99, 7.44, 7.34], [6.09, 0.62, 9.4], [14.79, 4.52, 9.36], [3.14, 12.98, 14.38], [9.68, 13.67, 0.21], [4.8, 11.17, 8.57], [4.93, 1.61, 1.73], [8.81, 3.64, 12.42], [1.08, 6.2, 11.82], [1.47, 5.52, 7.31]]}}, "density": {"method": "The volume that VASP's r²SCAN+rVV10 gave after the learned potential's quench.", "known_error": "It was about 4% under the measured density in 32 chalcogenide glasses and films.", "g_per_cm3": 4.58}, "thermal_conductivity": {"method": "Calculated by the harmonic theory of Allen and Feldman, in r²SCAN+rVV10 without spin, by our plane-wave PAW DFT code. That relaxed the cell's atoms again at its volume, to 0.003 eV/Å, and found its force constants by perturbation theory, at 300 eV and Γ. They were interpolated to 4×4×4 wavevectors, with the long-ranged forces of the Born charges. A mode's diffusivity sums its couplings to the others by the heat flux, and we gave that sum's delta function a Gaussian's standard deviation of 0.35 meV, which is four spacings of the lower half of the modes. The modes have Bose–Einstein statistics, and the structure is frozen at every temperature. Anharmonicity, the long free paths of sound waves, any electrons' heat and a film's interfaces are left out.", "known_error": "It usually reads low, and it failed its check on changes. For about 35 chalcogenide glasses and films at room temperature, it gave a median of about 0.75 of the measured value, and 0.6 to 1.15 for eight in ten. Most bulk selenides read about 0.7, as did Ge₂Sb₂Te₅, the best-measured film, while one laboratory's films and two Te-rich glasses mostly read high. It followed the changes among bulk Ge–Ga–Se glasses, but among like tellurides it did worse than assuming none. Other temperatures are unchecked, and many such glasses soften or crystallise below 600 K.", "at_300_k_w_per_m_k": 0.128, "along_x_y_and_z_at_300_k_w_per_m_k": [0.12, 0.144, 0.121], "by_temperature_w_per_m_k": {"100 K": 0.117, "150 K": 0.123, "200 K": 0.126, "250 K": 0.127, "300 K": 0.128, "400 K": 0.129, "500 K": 0.129, "600 K": 0.13}}, "dielectric_response": {"method": "Perturbation theory in r²SCAN+rVV10 by our DFT code, on one shifted k-point, with the ions' part from the harmonic modes at Γ. One soft mode can dominate that part in a cell.", "known_error": "These weren't checked against measurements, and defect levels in a quenched cell's gap can inflate them. In 99 chalcogenide cells the electronic constant was a median 6% above that of a method in VASP, and the static one 9%.", "electronic_dielectric_constant": 8.48, "static_dielectric_constant": 15.3, "mean_born_charges_e": {"Ge": 2.44, "Se": -1.37, "Te": 0.17}}, "run_times": ["r²SCAN+rVV10 relaxation, perturbation theory with a field and Allen–Feldman sums in our DFT code (100 atoms): 2,797 s on 16 vCPUs (AMD EPYC)."]}